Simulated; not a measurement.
{"formula": "C9H13Cl2N3O4PtS", "space_group": "P-1", "property": "Bader charges", "method": {"name": "r²SCAN+rVV10, with Bader's analysis of the density", "program": "our DFT code", "known_error": "In our tests on over 100 crystals, our DFT code's and VASP's mean charges of an element differed by 0.01 e in the median, and by about 0.3 e at most, in perchlorates, where our DFT code's match a calculation with all the electrons."}, "notes": ["Sites are numbered by element in the order of the structure's list, and are given only where an element's atoms differ by 0.05 e or more.", "A Bader charge is not an oxidation state: in a salt it's usually smaller, and in an alloy it also counts how the atoms share the space.", "Our own script averages the atoms' charges, and gives any maximum of the density on a bond between two like atoms of a non-metal or metalloid to those atoms.", "The values leave out spin–orbit coupling."], "caution": "The crystal's structure or ground state is in some doubt; see the notes after the results.", "values": {"mean_charges_e": {"N": -0.54, "H": 0.21, "Pt": 0.6, "C": 0.12, "O": -0.78, "S": 1.4, "Cl": -0.55}, "charges_of_unlike_sites_e": {"N1": 0.36, "N2": -1.3, "N3": -0.68, "H1": 0.09, "H2": 0.1, "H3": 0.12, "H4": 0.11, "H5": 0.13, "H6": 0.47, "H7": 0.11, "H8": 0.51, "H9": 0.11, "H10": 0.12, "H11": 0.61, "H12": 0.12, "H13": 0.11, "C1": 0.22, "C2": 0.03, "C3": 0.01, "C4": -0.21, "C5": 0.01, "C6": 0.0, "C7": 0.01, "C8": 1.25, "C9": -0.21, "O1": -0.51, "O2": -0.49, "O3": -1.35, "O4": -0.75}, "mean_basin_volumes_Å3": {"N": 10.5, "H": 5.3, "Pt": 21.7, "C": 10.1, "O": 16.3, "S": 10.1, "Cl": 31.3}}, "structure": {"cell": {"a": 6.885, "b": 9.259, "c": 12.58, "alpha": 93.51, "beta": 95.69, "gamma": 111.52}, "sites": [["N", "2i", 0.0772, 0.1901, 0.0552], ["N", "2i", 0.2441, 0.9007, 0.4918], ["N", "2i", 0.3249, 0.1627, 0.5432], ["H", "2i", 0.0108, 0.1251, 0.6733], ["H", "2i", 0.0053, 0.595, 0.1785], ["H", "2i", 0.051, 0.5591, 0.3163], ["H", "2i", 0.1163, 0.4518, 0.2119], ["H", "2i", 0.1452, 0.9737, 0.1645], ["H", "2i", 0.1598, 0.7894, 0.5044], ["H", "2i", 0.2128, 0.7313, 0.8547], ["H", "2i", 0.2973, 0.9209, 0.4197], ["H", "2i", 0.3012, 0.73, 0.0661], ["H", "2i", 0.3502, 0.8175, 0.6855], ["H", "2i", 0.3633, 0.2768, 0.4215], ["H", "2i", 0.4226, 0.207, 0.8847], ["H", "2i", 0.4203, 0.5891, 0.0914], ["Pt", "2i", 0.4201, 0.3596, 0.6443], ["C", "2i", 0.0241, 0.8728, 0.8524], ["C", "2i", 0.0322, 0.0149, 0.1957], ["C", "2i", 0.0537, 0.0388, 0.7128], ["C", "2i", 0.1052, 0.5624, 0.2375], ["C", "2i", 0.1663, 0.8149, 0.8134], ["C", "2i", 0.186, 0.9751, 0.6682], ["C", "2i", 0.2432, 0.8638, 0.7189], ["C", "2i", 0.2561, 0.0166, 0.5634], ["C", "2i", 0.4213, 0.7043, 0.1158], ["O", "2i", 0.0294, 0.291, 0.0126], ["O", "2i", 0.2078, 0.1416, 0.025], ["O", "2i", 0.3452, 0.8596, 0.2783], ["O", "2i", 0.3761, 0.179, 0.4384], ["S", "2i", 0.3622, 0.7079, 0.2499], ["Cl", "2i", 0.1977, 0.4352, 0.5263], ["Cl", "2i", 0.486, 0.4073, 0.2476]], "relaxed_in": "r²SCAN+rVV10", "starting_structure": "a measured one from the Crystallography Open Database"}, "ground_state": {"method": "r²SCAN+rVV10", "program": "our DFT code", "energy_above_hull_meV_per_atom": 392, "magnetic_order": "none"}, "notes_on_the_results": {"notes": ["The basins leave out 5% of the cell, where the density is under 0.001 electrons per bohr³.", "The remaining notes are on the crystal's structure and ground state.", "In our tests on crystals of molecules, so narrow a gap in r²SCAN+rVV10 was typically 25 to 40% narrower than HSE06's."]}, "run_times": {"this_property": ["Our DFT code, r²SCAN+rVV10 single point with Bader charges (66 atoms, 64 k-points): 41 s on 16 vCPUs (AMD EPYC)."]}}